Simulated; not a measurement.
{"property": "energy of a planar fault", "host": "Cu3Au", "host_structure": "L1₂", "fault": "superlattice intrinsic stacking fault on (1 1 1), with a shift of 1/3[-1 -1 2]", "series": ["The superlattice intrinsic stacking fault on (1 1 1), with a shift of 1/3[-1 -1 2] in L1₂ crystals", "Planar faults in L1₂ Cu3Au"], "definition": "The energy is the excess over the perfect crystal, for each unit of the fault's area.", "method": "r²SCAN, with plane waves and PAW, in a periodic cell of 44 atoms with no vacuum, and one fault in its 24 Å. The learned potential PET-MAD relaxed 4 shaken starts, and 4 in cells doubled in the plane. r²SCAN relaxed the ideal structure, the potential's lowest and a shake of the best, with the atoms and the cell's third vector free. No atom was added or removed. The plane waves faded out smoothly about a cutoff of 450 eV, with Gaussian smearing of 0.2 eV, and energies are taken to zero width. It was relaxed on 8×8×2 k-points, and its energy is on 15×15×4. The DFT code's search for lower electronic states ran on each final structure, on the coarser mesh, and included magnetic ones. PBEsol, RPBE and LDA repeated it as single points on r²SCAN's structures, at 360, 360 and 360 eV. The structures were scaled by 0.994 for PBEsol, 1.024 for RPBE and 0.983 for LDA, which brings the pure host to that functional's own volume. There is no spin–orbit coupling, and no vibration or temperature. Neighbours are listed out to 3.22 Å, or to 1.22 times the nearest one's distance if that is more.", "known_errors": "This method missed its check against measurements. On 15 faults in eight ordered metals the median error was 41% (57 mJ/m²), 13 were too high, seven of them twofold or more, and only 52 of 75 pairs were in the right order. Cells half as long again moved 14 faults' energies by 1.2 mJ/m² (0.5%) on average, and at most by 9 (2.5%). A search with about three times the starts changed none of 19 boundaries drawn at random. A metal's expansion is an estimate, corrected by the finer mesh's stress and a guessed stiffness, and can differ by 0.05 Å from its relaxed structure's.", "fault_energy_mJ_per_m2": {"r2SCAN": 57.5, "PBEsol": 69.0, "RPBE": 48.3, "LDA": 75.4}, "agreement": "The methods agree on the sign. They span 27.1, or 43% of their mean size.", "at_the_fault_r2SCAN": {"energy_for_each_cell_of_the_plane_meV": 86.6, "area_of_that_cell_ang2": 24.15, "on_the_coarser_mesh_mJ_per_m2": 76.5, "expansion_along_the_normal_ang": 0.02, "nearest_inequivalent_atoms": [{"element": "Au", "height_ang": -5.4, "neighbours_ang": "9 Cu at 2.639, 3 Cu at 2.643", "bader_charge_e": -0.58}, {"element": "Cu", "height_ang": -5.39, "neighbours_ang": "4 Cu at 2.636, 3 Au at 2.641, 4 Cu at 2.644, 1 Au at 2.645", "bader_charge_e": 0.19}, {"element": "Cu", "height_ang": -3.24, "neighbours_ang": "2 Cu at 2.627, 4 Cu at 2.635, 3 Au at 2.641, 1 Au at 2.647, 2 Cu at 2.647", "bader_charge_e": 0.19}, {"element": "Au", "height_ang": -3.23, "neighbours_ang": "6 Cu at 2.640, 3 Cu at 2.645, 3 Cu at 2.663", "bader_charge_e": -0.57}, {"element": "Cu", "height_ang": -1.08, "neighbours_ang": "2 Cu at 2.551, 2 Cu at 2.615, 2 Cu at 2.627, 2 Au at 2.641, 1 Au at 2.663, 1 Au at 2.671, 2 Cu at 2.729", "bader_charge_e": 0.18}, {"element": "Au", "height_ang": 1.07, "neighbours_ang": "6 Cu at 2.641, 3 Cu at 2.647, 3 Cu at 2.671", "bader_charge_e": -0.56}]}, "starts_on_the_coarser_mesh_r2SCAN": [{"start": "the ideal structure", "atoms": 44, "energy_mJ_per_m2": 76.5, "sideways_move_from_the_ideal_ang": 0.0, "ended": "as the one given"}, {"start": "the potential's lowest", "atoms": 44, "energy_mJ_per_m2": 76.6, "sideways_move_from_the_ideal_ang": 0.0}, {"start": "a shake of the best", "atoms": 44, "energy_mJ_per_m2": 76.5, "sideways_move_from_the_ideal_ang": 0.0}], "perfect_crystal_r2SCAN": {"space_group": "Pm-3m (221)", "unstrained_cell_to_which_the_indices_refer": {"a_ang": 3.734, "b_ang": 3.734, "c_ang": 3.734, "alpha": 90.0, "beta": 90.0, "gamma": 90.0}, "bulk_modulus_at_fixed_shape_and_sites_GPa": 161, "atoms": [{"element": "Cu", "neighbours_ang": "4 Au at 2.640, 8 Cu at 2.640", "bader_charge_e": 0.19}, {"element": "Au", "neighbours_ang": "12 Cu at 2.640", "bader_charge_e": -0.57}]}, "structure_r2SCAN": {"space_group": "P-3m1 (164)", "cell_ang": [[5.281, 0.0, 0.0], [2.64, 4.573, 0.0], [0.0, 0.0, 23.729]], "atoms_ang": ["Cu 3.959 3.811 1.072", "Cu 5.281 1.523 1.072", "Cu 6.602 3.811 1.072", "Au 2.640 1.524 1.069", "Cu 3.957 0.764 3.229", "Cu 2.640 3.045 3.229", "Cu 1.323 0.764 3.229", "Au 5.281 3.049 3.228", "Cu 1.318 2.288 5.390", "Cu 2.640 -0.003 5.390", "Cu 3.963 2.288 5.390", "Au 0.000 0.000 5.378", "Cu 3.957 3.813 7.540", "Cu 5.281 1.520 7.540", "Cu 6.604 3.813 7.540", "Au 2.640 1.524 7.551", "Cu 4.005 0.737 9.698", "Cu 2.640 3.100 9.698", "Cu 1.276 0.737 9.698", "Au 5.281 3.049 9.702", "Cu 3.916 3.837 11.858", "Cu 5.281 1.473 11.858", "Cu 6.645 3.837 11.858", "Au 2.640 1.524 11.855", "Cu 3.964 0.760 14.016", "Cu 2.640 3.053 14.016", "Cu 1.317 0.760 14.016", "Au 5.281 3.049 14.006", "Cu 1.322 2.285 16.166", "Cu 2.640 0.003 16.166", "Cu 3.958 2.285 16.166", "Au 0.000 0.000 16.178", "Cu 3.963 3.809 18.327", "Cu 5.281 1.528 18.327", "Cu 6.598 3.809 18.327", "Au 2.640 1.524 18.329", "Cu 3.961 0.762 20.485", "Cu 2.640 3.050 20.485", "Cu 1.319 0.762 20.485", "Au 5.281 3.049 20.487", "Cu 1.320 2.287 22.643", "Cu 2.640 0.000 22.643", "Cu 3.960 2.287 22.643", "Au 0.000 0.000 22.643"]}, "run_times": ["r²SCAN relaxation of the perfect crystal, in the DFT code (4 atoms): 24 s on 8 vCPUs (AMD EPYC).", "a search of a boundary's structures on the learned potential PET-MAD (44 atoms): 53 s on 16 vCPUs (AMD EPYC).", "r²SCAN relaxation of a fault, with single points of it and of the perfect crystal, in the DFT code (44 atoms): 1,644 s on 16 vCPUs (Intel Xeon).", "PBEsol search for the perfect crystal's volume, in the DFT code (4 atoms): 5 s on 8 vCPUs (AMD EPYC).", "PBEsol single points on r²SCAN's structures, in the DFT code (44 atoms): 311 s on 16 vCPUs (Intel Xeon 6975P-C).", "RPBE search for the perfect crystal's volume, in the DFT code (4 atoms): 9 s on 8 vCPUs (AMD EPYC).", "RPBE single points on r²SCAN's structures, in the DFT code (44 atoms): 301 s on 16 vCPUs (Intel Xeon 6975P-C).", "LDA search for the perfect crystal's volume, in the DFT code (4 atoms): 6 s on 8 vCPUs (AMD EPYC).", "LDA single points on r²SCAN's structures, in the DFT code (44 atoms): 453 s on 16 vCPUs (AMD EPYC 9755)."]}